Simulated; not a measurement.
{"formula": "Dy2O2(SO4)", "space_group": "C2/c", "property": "band gap", "method": {"name": "HSE06, without phonons or spin–orbit coupling", "program": "our DFT code"}, "notes": ["HSE06's band edges were sought on its k-mesh, at points where the ground state's bands lie at or near their edges, and where its own levels pointed to a narrower gap. So a place that symmetry doesn't fix is usually taken from those bands, and is only rough.", "Real 4f levels can lie within the gap, and absorb light below it.", "Coordinates of k are in the reciprocal axes of the conventional cell.", "The remaining notes are on the crystal's structure and ground state.", "Dy is calculated as trivalent, with its 4f electrons held in the core, so their moment and levels are left out. Its PAW file is pslibrary's, regenerated with an added f projector that was set by agreement with VASP."], "values": {"band_gap_eV": 7.09, "gap_type": "indirect", "valence_top_at": "near k = (0.91, 0.27, −0.4)", "conduction_bottom_at": "Γ", "least_direct_gap_eV": 7.17, "least_direct_gap_at": "Γ"}, "structure": {"cell": {"a": 13.353, "b": 4.142, "c": 7.99, "beta": 107.94}, "sites": [["Dy", "8f", 0.1713, 0.0094, 0.0846], ["S", "4e", 0, 0.4449, 0.25], ["O", "8f", 0.0004, 0.2321, 0.4002], ["O", "8f", 0.0951, 0.3545, 0.7982], ["O", "8f", 0.2452, 0.481, 0.6229]], "relaxed_in": "r²SCAN", "starting_structure": "a calculated one from the Open Quantum Materials Database"}, "ground_state": {"method": "r²SCAN", "program": "our DFT code", "energy_above_hull_meV_per_atom": 0, "band_gap_eV": 6.02, "magnetic_order_without_4f_moments": "none"}, "notes_on_the_results": {"on_the_method": {"known_error": "In our tests on 19 crystals other than halides to which it gave over 6 eV, HSE06 missed the measured gap, mostly an edge of absorption, by 0.65 eV on average, and was usually too narrow."}}, "run_times": {"this_property": ["Our DFT code, HSE06 single point with band energies (18 atoms, 30 k-points, bands at 7 k-points): 2.3 min on 16 vCPUs (AMD EPYC)."]}}